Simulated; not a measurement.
{"formula": "Rh2VSn", "space_group": "I4/mmm", "property": "relaxed structure and ground state", "method": {"name": "PBE", "program": "VASP 6.6.1", "in_general": "The crystal is relaxed with density functional theory in VASP, a plane-wave PAW code, using PBE, a GGA functional, with spin. DFT starts from a learned potential's guess (PET-MAD or PET-OMat) where that lies near the starting structure, and from the starting structure too where the guess goes far. A few collinear magnetic orders are tried wherever a moment survives, and the relaxation keeps the starting symmetry unless such an order lowers it. All this is at 0 K, for perfectly ordered crystals, without zero-point energy, spin–orbit coupling, a Hubbard U or long-range dispersion forces. VASP gives the energies, forces and stresses, and our own optimiser moves the atoms and the cell, with the stress corrected for the finite cutoff."}, "caution": "Some of these results are doubtful; see the notes after them.", "structure": {"cell": {"a": 4.082, "c": 7.394}, "sites": [["Rh", "4d", 0, 0.5, 0.25], ["V", "2a", 0, 0, 0], ["Sn", "2b", 0, 0, 0.5]], "relaxed_in": "PBE", "starting_structure": "a measured one from the Crystallography Open Database", "before_relaxation": {"space_group": "I4/mmm", "cell": {"a": 4.062, "c": 7.291}, "sites": [["Rh", "4d", 0, 0.5, 0.25], ["V", "2a", 0, 0, 0], ["Sn", "2b", 0, 0, 0.5]]}}, "values": {"volume_Å3_per_atom": 15.4, "density_g_per_cm3": 10.12, "formation_energy_eV_per_atom": -0.402, "band_gap_eV": 0.0, "magnetic_order": "ferromagnetic", "net_spin_moment_μB_per_formula_unit": 1.26, "largest_atomic_spin_moment_μB": 1.12}, "measured": ["Measured at an unlisted temperature: a = 4.062 Å and c = 7.291 Å (Suits, Solid State Communications 18, 423, 1976; COD 1522974). The relaxed volume is 2.4% larger."], "notes_on_the_results": {"notes": ["Relaxed Rh₂VSn: space group I4/mmm, 4 atoms in the primitive cell, 15.40 Å³ per atom, 10.12 g/cm³", "Neighbours: Rh has 4 V at 2.75 Å, 4 Sn at 2.75 Å and 4 Rh at 2.89 Å [cuboctahedron]. V has 8 Rh at 2.75 Å and 4 Sn at 2.89 Å [cuboctahedron]. Sn has 8 Rh at 2.75 Å and 4 V at 2.89 Å [cuboctahedron].", "Formation energy: −0.402 eV per atom, from fcc Rh (space group Fm-3m), bcc V (space group Im-3m) and grey Sn (space group Fd-3m).", "Magnetism: undecided, since the lowest states are too close to rank with confidence. One has opposed spins and no net moment, and the results here are for another, which is ferromagnetic, with a net moment of 1.26 μB per formula unit (μ₀M = 0.238 T). The moments within atomic spheres, whose radii are about 0.4 of each atom's shortest bond and so grow with it, are V 1.12 μB.", "This is the lowest state found from seven collinear starts. On the structure relaxed from parallel spins, rougher runs with fewer k-points give the states these energies in meV per V, by the share of V–V pairs that are opposed: parallel, 0; none at 4.08 Å, all at 4.69 Å and none at 7.40 Å, +1.2; half at 4.08 Å, half at 4.69 Å and all at 7.40 Å, +3.6; 3/4 at 4.08 Å, half at 4.69 Å and half at 7.40 Å, +14.1; all at 4.08 Å, half at 4.69 Å and all at 7.40 Å, +15.6. With each relaxed and with the full k-points, the best other state lies 3.1 meV per V higher. The list leaves out further states, from +22 up.", "Band gap (PBE): none, so it is a metal. The density of states at the Fermi level, averaged over about 0.1 eV, is 0.98 per eV per atom. Its spin polarisation is 72%, in favour of the majority spin."]}, "run_times": {"this_calculation": ["VASP, PBE single point, 8 runs: from 18 s (4 atoms, 75 k-points, spin-polarised, light settings) to 3.7 min (8 atoms, 972 k-points, spin-polarised) on 16 vCPUs, summing to 12 min.", "VASP, PBE single point, 2 runs (16 atoms, 128 k-points, spin-polarised, light settings): 3.5 to 8.5 min each on 32 vCPUs.", "The learned potential PET-OMat, finite-difference Hessian to precondition DFT's relaxation, 3 runs: from 8 s (8 atoms) to 11 s (4 atoms) on 4 vCPUs (AMD EPYC), summing to 30 s.", "VASP, PBE relaxation, 3 runs (spin-polarised, 2 steps): from 56 s (4 atoms, 400 k-points) to 3.0 min (4 atoms, 1,944 k-points) on 16 vCPUs, summing to 6.5 min.", "VASP, PBE single point with band energies (4 atoms, 1,944 k-points, bands at 196 k-points, spin-polarised): 1.8 min on 16 vCPUs (AMD EPYC).", "Together these used 12 vCPU-hours."]}}